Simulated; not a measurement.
{"formula": "Hf2PdCu3Al2", "space_group": "P-4m2", "property": "relaxed structure and formation energy", "method": {"name": "r²SCAN", "program": "dft", "known_error": "On alloys and other crystals with few anions or none in our tests, it missed measured formation enthalpies by 0.05 eV per atom and volumes by 1.5% on average. Its competing phases and elements may have used any of our builds. Put on one zero, their energies agreed within 0.13 meV per atom in nine of ten, but about one magnetic run in fifty ended in another state."}, "notes": ["A learned potential took the relaxation's first steps, and DFT finished it. No distortion of lower symmetry was looked for, except any that an order of spins or orbitals brings, so the crystal may be unstable against one.", "The values with spin–orbit coupling rest on a further run, with no atom moved. All the others leave it out.", "The hull is built from a list of measured and predicted phases of these elements, in the same method. Most of those were relaxed by a learned potential and then loosely by DFT, which in a few left the potential's cell as it was.", "In our tests the cohesive energies of 22 transition metals missed by 0.4 eV per atom on average, and a compound carries its elements' errors in proportion.", "The states at the Fermi level are averaged over about 0.1 eV.", "A label such as Cu1 counts that element's sites, in the structure's order.", "The formation energy is relative to hcp Hf, fcc Pd (ferromagnetic in r²SCAN, unlike the real metal; the moments lower that metal by about 10 meV per Pd atom), fcc Cu and fcc Al.", "Our list of phases has no other structure of this formula, so none was compared."], "structure": {"cell": {"a": 4.403, "c": 6.219}, "sites": [["Hf", "2g", 0, 0.5, 0.2573], ["Pd", "1a", 0, 0, 0], ["Cu", "1b", 0.5, 0.5, 0], ["Cu", "1c", 0.5, 0.5, 0.5], ["Cu", "1d", 0, 0, 0.5], ["Al", "2g", 0, 0.5, 0.747]], "relaxed_in": "r²SCAN", "before_relaxation": {"source": "a calculated one from the Open Quantum Materials Database", "space_group": "P-4m2", "cell": {"a": 4.413, "c": 6.27}, "sites": [["Hf", "2g", 0, 0.5, 0.2565], ["Pd", "1a", 0, 0, 0], ["Cu", "1b", 0.5, 0.5, 0], ["Cu", "1c", 0.5, 0.5, 0.5], ["Cu", "1d", 0, 0, 0.5], ["Al", "2g", 0, 0.5, 0.7476]]}}, "values": {"formation_energy_eV_per_atom": -0.486, "energy_above_hull_meV_per_atom": 16, "cohesive_energy_eV_per_atom": 4.95, "band_gap_eV": 0.0, "states_at_fermi_level_per_eV_per_atom": 0.23, "unenhanced_sommerfeld_coefficient_mJ_per_K2_per_mol_of_atoms": 0.53, "density_g_per_cm3": 9.75, "volume_Å3_per_atom": 15.07, "magnetic_order": "none", "formation_energy_with_spin_orbit_eV_per_atom": -0.484, "band_gap_with_spin_orbit_eV": 0.0, "states_at_fermi_level_with_spin_orbit_per_eV_per_atom": 0.23, "dimensions_of_bonding": 3, "is_polar": false, "nearest_neighbours_Å": {"Hf–Cu": 2.67, "Cu–Al": 2.68, "Pd–Al": 2.71}, "neighbours": {"Hf": "6 Cu (4 at 2.67 and 2 at 2.72 Å), 2 Pd at 2.72 Å and 6 Al (1 at 3.05, 4 at 3.11 and 1 at 3.17 Å)", "Pd": "4 Al at 2.71 Å, 4 Hf at 2.72 Å and 6 Cu at 3.11 Å", "Cu1": "4 Al at 2.71 Å, 4 Hf at 2.72 Å, 2 Cu at 3.11 Å and 4 Pd at 3.11 Å", "Cu2": "4 Hf at 2.67 Å, 4 Al at 2.68 Å and 6 Cu at 3.11 Å", "Cu3": "4 Hf at 2.67 Å, 4 Al at 2.68 Å, 2 Pd at 3.11 Å and 4 Cu at 3.11 Å", "Al": "6 Cu (4 at 2.68 and 2 at 2.71 Å), 2 Pd at 2.71 Å and 6 Hf (1 at 3.05, 4 at 3.11 and 1 at 3.17 Å)"}, "lowest_mixture_of_other_formulas": [{"formula": "Hf3PdCu2Al3", "space_group": "P-62m", "share_of_atoms": 0.512, "formation_energy_eV_per_atom": -0.579, "structure_is_from": "our own calculations"}, {"formula": "HfPdCu4", "space_group": "F-43m", "share_of_atoms": 0.225, "formation_energy_eV_per_atom": -0.333, "structure_is_from": "OQMD"}, {"formula": "Hf6Cu16Al7", "space_group": "Fm-3m", "share_of_atoms": 0.201, "formation_energy_eV_per_atom": -0.364, "structure_is_by_analogy": true}, {"formula": "PdAl", "space_group": "P2_13", "share_of_atoms": 0.061, "formation_energy_eV_per_atom": -0.926, "structure_is_from": "the Materials Project"}], "energy_above_that_mixture_meV_per_atom": 16}, "notes_on_the_results": {"notes": ["No lower state came from starting with parallel spins."]}, "run_times": {"relaxation_and_ground_state": ["The learned potential PET-MAD, first guess at the structure, which DFT may not use (8 atoms): 22 s on 4 vCPUs (AMD EPYC).", "r²SCAN single point, 5 runs (8 atoms): from 9 s (72 k-points, spin-polarised) to 21 s (720 k-points) on 4 vCPUs (AMD EPYC), summing to 70 s.", "r²SCAN relaxation (8 atoms, 294 k-points, 4 steps): 20 s on 4 vCPUs (AMD EPYC).", "r²SCAN single point with band energies (8 atoms, 392 k-points, bands at 186 k-points): 31 s on 4 vCPUs (AMD EPYC).", "r²SCAN single point with density of states (8 atoms, 245 k-points, 1,960-point k-mesh for the density of states): 24 s on 4 vCPUs (AMD EPYC).", "r²SCAN+SOC single point with density of states (8 atoms, 245 k-points, 1,960-point k-mesh for the density of states): 33 s on 16 vCPUs (AMD EPYC).", "Together these used 20 vCPU-minutes."]}}